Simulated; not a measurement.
{"formula": "Pt2CuAl", "space_group": "P4/mmm", "property": "Bader charges", "method": {"name": "r²SCAN, with Bader's analysis of the density", "program": "our DFT code", "known_error": "In our tests on over 100 crystals, our DFT code's and VASP's mean charges of an element differed by 0.01 e in the median, and by about 0.3 e at most, in perchlorates, where our DFT code's match a calculation with all the electrons."}, "notes": ["A Bader charge is not an oxidation state: in a salt it's usually smaller, and in an alloy it also counts how the atoms share the space.", "Our own script averages the atoms' charges, and gives any maximum of the density on a bond between two like atoms of a non-metal or metalloid to those atoms.", "Electrons between the atoms, as in an electride, count as an atom's unless the density has a maximum there.", "The values leave out spin–orbit coupling.", "The remaining notes are on the crystal's structure and ground state.", "A real form can lie above another if it is made at high pressure or temperature. DFT can also misrank two forms, as r²SCAN puts rutile above anatase, and hcp Co above bcc."], "caution": "The crystal's structure or ground state is in some doubt; see the notes after the results.", "values": {"mean_charges_e": {"Pt": -1.21, "Cu": 0.28, "Al": 2.14}, "mean_basin_volumes_Å3": {"Pt": 19.8, "Cu": 10.3, "Al": 5.1}}, "structure": {"cell": {"a": 3.966, "c": 3.497}, "sites": [["Pt", "2e", 0, 0.5, 0.5], ["Cu", "1a", 0, 0, 0], ["Al", "1c", 0.5, 0.5, 0]], "relaxed_in": "r²SCAN", "starting_structure": "a calculated one from the Materials Project"}, "ground_state": {"method": "r²SCAN", "program": "our DFT code", "energy_above_hull_meV_per_atom": 11, "magnetic_order": "none"}, "notes_on_the_results": {"notes": ["The remaining notes are on the crystal's structure and ground state.", "The crystal lies 11 meV per atom above another structure of this formula, one from Alexandria in space group I4/mmm."]}, "run_times": {"this_property": ["Our DFT code, r²SCAN single point with Bader charges (4 atoms, 3,744 k-points): 10 s on 4 vCPUs (AMD EPYC)."]}}